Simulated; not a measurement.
{"formula": "SrZn2MnF8", "space_group": "I-4", "property": "band gap", "method": {"name": "HSE06, without phonons or spin–orbit coupling", "program": "dft", "known_error": "We have no test on such salts of divalent manganese, and in our tests on ten ionic halides without moments, to which it gave 4 to 6 eV, HSE06 was 1.1 to 2.6 eV narrower than the measured band gap."}, "notes": ["The least direct gap is taken within one spin.", "HSE06's band edges were sought on its k-mesh, at points where the ground state's bands lie at or near their edges, and where its own levels pointed to a narrower gap. So a place that symmetry doesn't fix is usually taken from those bands, and is only rough.", "Excitations within a partly filled d shell can absorb light far below this gap.", "Coordinates of k are in the reciprocal axes of the conventional cell.", "The remaining notes are on the crystal's structure and ground state.", "r²SCAN+U can choose the wrong magnetic order, or give one to a crystal that really has none."], "caution": "The crystal's structure or ground state is in some doubt; see the notes after the results.", "values": {"band_gap_eV": 5.3, "gap_type": "indirect", "valence_top_at": "near k = (0.04, 0.44, 0.08)", "conduction_bottom_at": "Γ", "least_direct_gap_eV": 5.41, "least_direct_gap_at": "Γ", "sizes_of_the_largest_moments_within_atomic_spheres_μB": {"Mn": 4.42}}, "structure": {"cell": {"a": 5.276, "c": 11.105}, "sites": [["Sr", "2a", 0, 0, 0], ["Zn", "2b", 0, 0, 0.5], ["Zn", "2c", 0, 0.5, 0.25], ["Mn", "2d", 0, 0.5, 0.75], ["F", "8g", 0.1612, 0.2614, 0.5934], ["F", "8g", 0.1925, 0.7601, 0.1695]], "relaxed_in": "r²SCAN+U (U = 1.7 eV on Mn)", "starting_structure": "a calculated one from the Alexandria database"}, "ground_state": {"method": "r²SCAN+U", "program": "dft", "energy_above_hull_meV_per_atom": 44, "band_gap_eV": 4.05, "magnetic_order": "ferromagnetic", "kind_of_order_is_decided_in_this_method": false}, "notes_on_the_results": {"notes": ["Both edges belong to the majority spin.", "The remaining notes are on the crystal's structure and ground state.", "The magnetic order is undecided, since the lowest states are too close to rank with confidence.", "The gap depends on the order: in r²SCAN+U and on the same k-points, another state, with opposed spins and no net moment, has a gap that is 0.20 eV wider."]}, "run_times": {"this_property": ["HSE06 single point with band energies (12 atoms, 32 k-points, bands at 3 k-points, spin-polarised): 38 s on 16 vCPUs (AMD EPYC)."]}}